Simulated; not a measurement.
{"formula": "Li2Y2PaSe6", "space_group": "C2/m", "property": "relaxed structure and formation energy", "method": {"name": "r²SCAN+rVV10", "program": "dft", "known_error": "On compounds of Pa to Cm in our tests, with or without rVV10, it missed over 50 measured formation enthalpies by 0.07 to 0.08 eV per atom and 147 volumes by 2.2% on average. Its competing phases and elements may have used any of our builds. Put on one zero, their energies agreed within 0.13 meV per atom in nine of ten, but about one magnetic run in fifty ended in another state."}, "notes": ["A learned potential took the relaxation's first steps, and DFT finished it. No distortion of lower symmetry was looked for, except any that an order of spins or orbitals brings, so the crystal may be unstable against one.", "The values with spin–orbit coupling rest on a further run, with no atom moved and the spins started along c. All the others leave it out. With Pa to Cm we haven't tested the coupling's effect on the formation energy against measurement, and it can differ much between functionals and between programs.", "The hull is built from a list of measured and predicted phases of these elements, in the same method. Most of those were relaxed by a learned potential and then loosely by DFT, which in a few left the potential's cell as it was.", "In our tests the cohesive energies of 22 transition metals missed by 0.4 eV per atom on average, and a compound carries its elements' errors in proportion.", "In our tests the cohesive energies of Th to Cm missed by up to 1 eV per atom.", "A label such as Se1 counts that element's sites, in the structure's order.", "The formation energy is relative to bcc Li, hcp Y (ferromagnetic in r²SCAN+rVV10, unlike the real metal; the moments lower that metal by about 40 meV per Y atom), tetragonal Pa and trigonal Se.", "Our list of phases has no other structure of this formula, so none was compared.", "Few compounds of Pa have been made, so a missing competing phase is likelier than usual.", "A partly filled 5f shell has several states in r²SCAN, and a calculation can end in one that is up to 0.1 eV per atom above the lowest, with another gap and another ranking of the magnetic orders.", "The moments on protactinium are the spins alone, without the orbital moment, which opposes the spin and is usually as large or larger. The real moments on protactinium, and their order, may be quite different, or they may vanish.", "Protactinium has no stable isotope, so this crystal is radioactive.", "With spin–orbit coupling a gap in r²SCAN+rVV10 is usually too narrow, so it needn't be nearer the real one than the gap without.", "r²SCAN+rVV10 can choose the wrong magnetic order, or give one to a crystal that really has none."], "caution": "Some of these results are doubtful; see the notes after them.", "values": {"formation_energy_eV_per_atom": -1.843, "energy_above_hull_meV_per_atom": 31, "cohesive_energy_eV_per_atom": 5.03, "band_gap_eV": 0.51, "gap_is_direct": false, "least_direct_gap_eV": 0.53, "density_g_per_cm3": 5.34, "volume_Å3_per_atom": 25.33, "magnetic_order": "ferromagnetic", "kind_of_order_is_decided_in_this_method": false, "net_moment_μB_per_formula_unit": 1.0, "formation_energy_with_spin_orbit_eV_per_atom": -1.842, "band_gap_with_spin_orbit_eV": 0.36, "dimensions_of_bonding": 3, "is_polar": false, "nearest_neighbours_Å": {"Li–Se": 2.82, "Pa–Se": 2.84, "Y–Se": 2.85}, "neighbours": {"Li": "6 Se (2 at 2.82, 2 at 2.83 and 2 at 2.86 Å) [LiSe₆ octahedron]", "Y": "6 Se (2 at 2.85, 2 at 2.86 and 2 at 2.88 Å) [YSe₆ octahedron]", "Pa": "6 Se (2 at 2.84 and 4 at 2.86 Å) [PaSe₆ octahedron]", "Se1": "1 Pa at 2.84 Å, 2 Y at 2.86 Å and 2 Li at 2.86 Å", "Se2": "2 Li at 2.82 and 2.83 Å, 2 Y at 2.85 and 2.88 Å and 1 Pa at 2.86 Å"}, "shortest_distances_of_other_pairs_Å": {"Li–Y": 3.97, "Li–Pa": 3.99}, "lowest_mixture_of_other_formulas": [{"formula": "LiYSe2", "space_group": "R-3m", "share_of_atoms": 0.727, "formation_energy_eV_per_atom": -1.964, "structure_is_from": "the Materials Project"}, {"formula": "PaSe2", "space_group": "Pnma", "share_of_atoms": 0.273, "formation_energy_eV_per_atom": -1.637, "structure_is_by_analogy": true}], "energy_above_that_mixture_meV_per_atom": 31}, "structure": {"cell": {"a": 7.098, "b": 12.267, "c": 6.821, "beta": 110.24}, "sites": [["Li", "4g", 0, 0.1692, 0], ["Y", "4h", 0, 0.3348, 0.5], ["Pa", "2c", 0, 0, 0.5], ["Se", "4i", 0.2459, 0, 0.2482], ["Se", "8j", 0.2475, 0.1684, 0.7511]], "relaxed_in": "r²SCAN+rVV10", "before_relaxation": {"source": "a calculated one from the Alexandria database", "space_group": "C2/m", "cell": {"a": 7.124, "b": 12.276, "c": 6.925, "beta": 110.04}, "sites": [["Li", "4g", 0, 0.169, 0], ["Y", "4h", 0, 0.3345, 0.5], ["Pa", "2c", 0, 0, 0.5], ["Se", "4i", 0.2433, 0, 0.2503], ["Se", "8j", 0.2459, 0.1671, 0.7498]]}}, "notes_on_the_results": {"notes": ["Through its 6 Se, Li shares edges with 3 Li, 4 Y and 2 Pa, and corners with 4 Y and 2 Pa. Through its 6 Se, Y shares edges with 4 Li, 3 Y and 3 Pa, and corners with 4 Li. Through its 6 Se, Pa shares edges with 4 Li and 6 Y, and corners with 4 Li.", "The magnetic order is undecided, since the lowest states are too close to rank with confidence.", "The gap depends on the order: in r²SCAN+rVV10 and on the same k-points, another state, with opposed spins and no net moment, has a gap that is 0.05 eV wider.", "The band gap is indirect, from Γ to the zone-boundary point k = (0.5, 0.5, −0.5). Both edges of the gap belong to the majority spin. The least direct gap within one spin lies at the zone-boundary point k = (0, 1, 0). r²SCAN puts the filled 5f levels of protactinium too high and the empty ones too low, so the real gap may be much wider than r²SCAN's. Here k is in the reciprocal axes of the conventional cell.", "Spin–orbit coupling changes the gap by at most a third, and on average narrows the direct gaps by under a third of the least one, so the bands are taken not to be inverted by it."]}, "run_times": {"relaxation_and_ground_state": ["The learned potential PET-MAD, first guess at the structure, which DFT may not use (11 atoms): 9 s on 4 vCPUs (AMD EPYC).", "r²SCAN+rVV10 single point, 2 runs (11 atoms): 16 s (80 k-points, light settings) and 25 s (36 k-points, spin-polarised) on 4 vCPUs (Intel Xeon).", "r²SCAN+rVV10 single point, 13 runs (spin-polarised): from 11 s (11 atoms, 100 k-points, light settings) to 44 s (22 atoms, 40 k-points, light settings) on 16 vCPUs, summing to 5.0 min.", "r²SCAN+rVV10 relaxation (11 atoms, 80 k-points, spin-polarised, 5 steps): 14 s on 16 vCPUs (Intel Xeon).", "r²SCAN+rVV10 single point with band energies, 3 runs (11 atoms, spin-polarised): from 12 s (40 k-points, bands at 14 k-points) to 61 s (162 k-points, bands at 152 k-points) on 16 vCPUs (Intel Xeon), summing to 1.7 min.", "r²SCAN+rVV10+SOC single point with band energies, 2 runs (11 atoms, 40 k-points): 33 s (bands at 14 k-points) and 4.2 min (with a search for the band edges over many further k-points) on 16 vCPUs (Intel Xeon).", "Together these used 3.2 vCPU-hours."]}}